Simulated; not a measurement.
{"formula": "RbI", "space_group": "Fm-3m", "property": "sound speeds, the Debye temperature, and rough estimates of the thermal conductivity", "method": {"name": "Christoffel's equation for sound, starting from the crystal as relaxed in r²SCAN+rVV10", "program": "dft", "run_in": "r²SCAN+rVV10", "by_quantity": ["Debye temperature, longitudinal speed of sound, transverse speed of sound: r²SCAN+rVV10, from the elastic constants"], "in_general": "The elastic constants, from strained cells in the ground state's own method, give the speeds and the Debye temperature. Cahill's model gives the conductivity of a glass, and Slack's formula a rough one for the crystal, with no scattering calculated and the anharmonicity guessed from Poisson's ratio. In our test on 51 measured crystals, with r²SCAN's elastic constants, Slack's was typically off by a factor of 2.6, either way. The ground state's own program gives the stresses. Our own scripts fit the elastic constants to them, and apply the published formulas."}, "structure": {"cell": {"a": 7.303}, "sites": [["Rb", "4a", 0, 0, 0], ["I", "4b", 0.5, 0.5, 0.5]], "relaxed_in": "r²SCAN+rVV10", "starting_structure": "a measured one from the Crystallography Open Database"}, "values": {"longitudinal_sound_speed_of_a_polycrystal_in_km/s": 2.38, "shear_sound_speed_of_a_polycrystal_in_km/s": 1.28, "Debye_mean_of_the_sound_speeds_in_km/s": 1.31, "highest_sound_speed_in_any_direction_in_km/s": 3.03, "lowest_sound_speed_in_any_direction_in_km/s": 0.87, "acoustic_impedance_of_a_polycrystal_in_MRayl": 8.6, "Debye_temperature_from_the_elastic_constants_in_K": 107, "least_lattice_thermal_conductivity_at_300_K_by_Cahill's_model_in_W/(m_K)": 0.2, "lattice_thermal_conductivity_at_300_K_by_Slack's_formula_in_W/(m_K)": 1.0}, "notes_on_the_results": {"notes": ["Sound, from the elastic constants by the DFT code's r²SCAN+rVV10: in a polycrystal 2.38 km/s lengthwise and 1.28 in shear, from a bulk modulus of 12.6 GPa, a shear modulus of 5.9 GPa and a density of 3.62 g/cm³. Its acoustic impedance is 8.6 MRayl.", "The three waves' speeds in km/s are 3.03, 0.87 and 0.87 along a. Over all directions they range from 0.87 to 3.03.", "Debye temperature: 107 K, from a mean speed of 1.31 km/s, which is over the single crystal's directions and weights the slowest waves most.", "Cahill's model gives 0.20 W/(m K) at 300 K for the conductivity that its lattice would have as a glass, which is roughly the least that it could have.", "Slack's formula gives 1 W/(m K) at 300 K, for 2 atoms in the primitive cell and a Grüneisen parameter of 1.75, which is only guessed from Poisson's ratio, 0.30. No scattering of phonons was calculated."]}, "run_times": {"this_calculation": ["r²SCAN+rVV10 relaxation in a fixed cell for the elastic constants, 2 runs (2 atoms, 6×6×6 k-mesh, 1 step): 21 to 23 s each on 4 vCPUs (Intel Xeon)."]}}